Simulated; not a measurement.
{"material": "amorphous Si₅₉Al₂₆Mg₁₅ oxide", "family": "silicate glasses and oxynitrides", "design": {"base": "Si", "second": "Al", "second_percent": 26, "third": "Mg", "third_percent": 15, "fourth": null, "fourth_percent": 0, "nitrogen": 0}, "nominal_atomic_percent": {"Al": 9.56, "Mg": 5.51, "O": 63.24, "Si": 21.69}, "method": "The learned potential PET-MAD-S 1.6 cooled 6 melts of about 101 atoms (starting temperature 3900 to 4300 K) at 85 to 94 K/ps, with its pressure corrected to DFT's, to 45% of their starting temperature, and then to 300 K in a few ps. r²SCAN+rVV10 then relaxed each glass's atoms and volume at 0 K. Springs kept the hot anions from pairing. So fast a quench leaves more disorder than a real glass has, and the composition may really crystallise or unmix. VASP then calculated the cells in r²SCAN+rVV10 at one k-point, without spin. A cell counts as relaxed if no force is over 0.15 eV/Å. A learned potential proposes how the ions follow a strain or a field, and directions in which it slides are pinned. That can leave one cell's modulus a fifth too high. The moduli are Voigt's averages, an upper bound. Neighbours are counted within 1.32 times the cation's usual distance to its three nearest anions, and their means are over the cations. The mean bond length averages each kind of bond's median. The formation energy is from the elements' crystals and molecules, whose runs had their own cutoff and k-meshes, with no correction. The electrons' responses are plain r²SCAN's. The spectrum is of independent electrons on a finer mesh, with the empty bands raised by HSE06's shift. Tauc's line is fitted where α is 30,000 to 200,000 per cm, and no gap is given where it ends well below the cells' lowest transitions. The index is at 633 nm, from ε∞ in a finite field, with that spectrum's dispersion.", "check_against_measurements": {"summary": "Against measurements on dense films and bulk glasses of oxides and oxynitrides, this method's mean error, and its root-mean-square error in a change, were: density 1% low and 5% (45 cases); Young's modulus 18% low and 21% (29 cases); index 1% high and 3% (34 cases); dielectric constant κ 3% low and 37% (76 cases); Tauc gap 13% low and 23% (31 cases, and 1 with no value). Over amorphous materials of all sorts, they were 1% high and 2% for 50 bond lengths, and 1% high and 13% for 53 coordination numbers. No formation energy or thermal conductivity was compared.", "properties": {"density": {"bar": "met", "least_change_taken_as_resolved": "12%"}, "Young's modulus": {"bar": "missed, with an error in a change of 21% (23% among films), against a bar of 11% and 64% for predicting no change", "least_change_taken_as_resolved": "26%"}, "refractive index": {"bar": "missed, with an error in a change of 4.1% among films, against a bar of 3.5% and 19% for predicting no change", "least_change_taken_as_resolved": "7%"}, "dielectric constant κ": {"bar": "missed, with an error in a change of 37% (45% among films), against a bar of 15% and 90% for predicting no change", "least_change_taken_as_resolved": "57%"}, "Tauc gap": {"bar": "missed, with an error in a change of 23%, against a bar of 9% and 39% for predicting no change", "least_change_taken_as_resolved": "26%"}, "mean bond length": {"bar": "missed, with an error in a change of 2.7% among films, against a bar of 2% and 22% for predicting no change", "least_change_taken_as_resolved": "4%"}, "mean coordination number": {"bar": "missed, with an error in a change of 13% (15% among films), against a bar of 10% and 69% for predicting no change", "least_change_taken_as_resolved": "17%"}}}, "density_g_per_cm3": {"mean": 2.579, "standard_error": 0.037, "cells": 6}, "youngs_modulus_gpa": {"mean": 85.622, "standard_error": 3.458, "cells": 5}, "refractive_index": {"mean": 1.545, "standard_error": 0.009, "cells": 4}, "static_dielectric_constant": {"mean": 5.927, "standard_error": 0.247, "cells": 4}, "tauc_gap_ev": {"mean": 6.224, "standard_error": 0.084, "cells": 4}, "mean_coordination": {"mean": 4.188, "standard_error": 0.025, "cells": 6}, "mean_bond_length_angstrom": {"mean": 1.737, "standard_error": 0.005, "cells": 6}, "formation_energy_ev_per_atom": {"mean": -3.002, "standard_error": 0.004, "cells": 6}, "reuss_lower_bound_on_youngs_modulus_gpa": 76.499, "neighbours": {"Al": {"O": {"number": 4.224, "median_distance_angstrom": 1.776}}, "Mg": {"O": {"number": 4.788, "median_distance_angstrom": 2.049}}, "O": {"Al": {"number": 0.638, "median_distance_angstrom": 1.776}, "Mg": {"number": 0.411, "median_distance_angstrom": 2.049}, "Si": {"number": 1.383, "median_distance_angstrom": 1.627}}, "Si": {"O": {"number": 4.023, "median_distance_angstrom": 1.627}}}, "spectrum": {"note": "Near and below the gap it includes the defect states that so fast a quench leaves.", "photon_energy_ev": [5.2, 5.7, 6.2, 6.7, 7.2, 7.7, 8.2, 8.7, 9.2], "epsilon_2": [0.003, 0.009, 0.019, 0.06, 0.143, 0.247, 0.386, 0.582, 0.766]}, "notes_on_the_results": {"remarks": ["Cell 4 gave no elastic constants. They came out unstable, which this method's noise can cause.", "HSE06's highest filled and lowest empty levels at Γ, which may be a defect's, lie 5.92, 4.67, 5.59, 5.88 eV apart in the cells. It puts the six levels on each side of the gap 1.15 eV further apart, on average, than r²SCAN does.", "Tauc's line is fitted to the cells' mean r²SCAN spectrum of independent electrons, raised by that much, where α is 30,000 to 200,000 cm⁻¹. α first reaches 10,000 cm⁻¹ at 6.65 eV and 100,000 cm⁻¹ at 8.30 eV.", "The cells' own indices are 1.547, 1.521, 1.545, 1.567, and those cells' mean density is 2.556 g/cm³."]}, "run_times": ["melt and quench on the learned potential PET-MAD-S 1.6 (with VASP's single points, to correct its pressure), 6 runs (98 to 103 atoms): 6,030 to 7,673 s each on 4 vCPUs (AMD EPYC).", "r²SCAN+rVV10 relaxation in VASP, 6 runs (98 to 103 atoms): 212 to 540 s each on 16 vCPUs (AMD EPYC, Intel Xeon).", "r²SCAN response to a field in VASP, 4 runs (101 to 103 atoms): 1,126 to 1,630 s each on 16 vCPUs (AMD EPYC).", "r²SCAN+rVV10 force constants in VASP, 4 runs (101 to 103 atoms): 408 to 841 s each on 16 vCPUs (AMD EPYC).", "r²SCAN+rVV10 elastic constants in VASP, 5 runs (98 to 103 atoms): 716 to 1,511 s each on 16 vCPUs (AMD EPYC).", "HSE06 levels in VASP, 4 runs (101 to 103 atoms): 93 to 188 s each on 16 vCPUs (AMD EPYC).", "r²SCAN optical spectrum in VASP, 4 runs (101 to 103 atoms): 401 to 629 s each on 16 vCPUs (AMD EPYC).", "r²SCAN response to a field in VASP (again, by damped steps, as the Born charges had missed their sum rule) (103 atoms): 2,940 s on 16 vCPUs (AMD EPYC).", "r²SCAN+rVV10 elastic constants in VASP, with no result: 584 s on 16 vCPUs (Intel Xeon)."]}